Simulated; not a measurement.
{"film": "borophosphosilicate glass with three B and two P to 14 Si", "gas": "CH₃OH", "bond": "B–O", "reaction": "B–O + CH₃OH → B–OCH₃ + H–O", "method": "Plane-wave PAW DFT in VASP 6.6.1, at Γ, in fixed periodic cells with one molecule and no spin. The learned potential PET-MAD, with D3(BJ), proposed paths from each bond's roomiest sides, chose the bonds that DFT repeats, and chose the optimiser's steps. r²SCAN+rVV10 converged every minimum and saddle on its own forces at 400 eV, and relaxed down both sides of each saddle. Vibrations, and the energies that an outcome or a doubt quotes, are also at those settings. The other energies are single points at those structures, at 600 eV and with harder PAW datasets for most non-metals, in r²SCAN+rVV10, r²SCAN, rev-vdW-DF2 and PBE0-D3(BJ), of which the last three may prefer other structures. The top and the products were also tried as a triplet and with opposed spins, in r²SCAN+rVV10.", "cells": "The film is modelled by 5 periodic cells, with no surface, which were chosen from 12 for a low energy and a wide gap. Each was built from chosen groups, with no dangling bond, by Wooten, Winer and Weaire's bond switching on our own rough springs, at a chosen 2.18 g/cm³, so its chemistry is assumed, and a deposited film has more defects. The learned potential PET-MAD-S 1.6 then relaxed each, with or without a brief anneal, and kept whichever of 40 or more local disturbances lowered it, and r²SCAN+rVV10 relaxed it to zero stress. This record uses 3 of them, with their atoms relaxed again in VASP.", "atoms_in_a_cell": {"Si": 28, "B": 6, "P": 4, "O": 75}, "check_against_measurements": "These reactions missed our check against the literature, which is thin, and covers only H₂O and H₂ at Si–O, Ge–O, Si–Si and Si–N. With zero-point energies, r²SCAN+rVV10's lowest energies of reaction were 0.5 to 1.6 eV under four measured enthalpies, in silica, a sodium silicate and amorphous silicon, with one sign right. That mean error of 1.1 eV, or 530% of their size, misses both our first mark of 35% and the looser 0.3 eV that replaced it. Looking afterwards, we found each measured value between our lowest and typical ones, so these quickly made cells' most strained bonds are probably weaker than those that such measurements see. Only two of three measured orders were right, as H₂ came out harder to free from silicon than from its nitride. Two barriers met their mark of 25% on average, which says little: H₂'s release from silicon was 36% too high, and SiO₂'s typical barrier for H₂O matched a value that a model only extrapolates from the growth of cracks.", "known_errors": "In 14 such reactions of small molecules, all four functionals put the top too low against CCSD(T), by 0.16 to 0.23 eV on average (12 to 18%). So their agreement doesn't bound the error, and a rate may be 10³ to 10⁴ times too high at 25 °C, though tunnelling would raise the true one. Their energies of reaction were 0.03 to 0.05 eV off (4 to 8%). At 26 bonds in films, none of them a sulphide or selenide, our second DFT code agreed in r²SCAN+rVV10 to about 0.01 eV (1 to 2%). So did a 2×2×2 mesh, but for In₂O₃ and silicon's Si–Si, where it was 0.05 to 0.08 eV higher (3 to 13%). The search can miss the molecule's lowest pose near a bond, which leaves a barrier too low. The rest is by the learned potential. In a cell twice as wide, tops moved by 0.05 eV on average (3%) and products by 0.08 eV (13%), mostly down. The choice of random bonds leaves a typical value unsure by about 0.2 eV (11% of a top, and 27% of an energy of reaction), and a lowest value depends on these cells' few most strained bonds. In eight cases of silicon's compounds with no metal, a search with twice the effort moved no lowest or median top or energy of reaction by over 0.07 eV (7% of their mean size).", "definitions": "The molecule H–Y splits across one of the film's bonds M–X, to give M–Y and X–H. Here M is B, X is O, and Y is the molecule's O. Energies over the free gas include the strain of making room in a cell of fixed volume, which a surface would spare, and which can outweigh the bonds' own energies in a dense film or for a large molecule. The molecule reacts alone, inside the film. A second molecule, a surface, a charge or a radical can lower the barrier greatly. Other reactions, as where H goes to an atom that isn't bonded to M, weren't searched, and may be easier or end lower. These products too may lie lower once they have moved further apart. The top is the path's highest saddle, and the barrier counts from the lowest minimum found before it, which is usually the intact molecule near the bond or bound to M. Its way through the film to that minimum isn't included, and may be the slower step. The potential also proposed other forms of the molecule and of the products near the path's two ends, and the ways between those and the path weren't followed. The energy of reaction is that of the products' lowest form found. Where the film relaxed lower once the gas was taken away, energies count from that. Rates are for one bond, by harmonic transition-state theory, with no tunnelling or back reaction. Only the molecule, M, X and X's own H vibrate, none more softly than 60 cm⁻¹. A prefactor goes with the barrier as given, and so holds the zero-point term. The rate at 1 bar is the rate once there times the chance that a molecule is there, in equilibrium with an ideal gas, and free energies have each gas at 1 bar. The film needn't last at these temperatures.", "search": "The cells have 54 such bonds. The potential searched 24 at random, and 24 more whose tops or products were their cell's lowest in a quicker look at the rest. At the random ones it found a saddle at 24. Those counts aren't DFT's.", "summary_eV": {"the lowest top over the free gas": {"r²SCAN+rVV10": 0.3, "r²SCAN": 0.67, "rev-vdW-DF2": 0.31, "PBE0-D3(BJ)": 0.4}, "the barrier at the bond with the lowest top": {"r²SCAN+rVV10": 0.98, "r²SCAN": 0.98, "rev-vdW-DF2": 0.91, "PBE0-D3(BJ)": 0.99}, "the lowest energy of reaction": {"r²SCAN+rVV10": -0.95, "r²SCAN": -0.55, "rev-vdW-DF2": -0.77, "PBE0-D3(BJ)": -0.9}, "a typical top over the free gas": {"r²SCAN+rVV10": 1.19, "r²SCAN": 1.61, "rev-vdW-DF2": 1.29, "PBE0-D3(BJ)": 1.32, "note": "It's over 3 bonds. M and X stay bonded at 1 of them. A doubt at one of them: It isn't known whether the film goes back to what it was once the gas is taken away."}, "a typical barrier": {"r²SCAN+rVV10": 1.62, "r²SCAN": 1.64, "rev-vdW-DF2": 1.55, "PBE0-D3(BJ)": 1.66, "note": "It's over 3 bonds. M and X stay bonded at 1 of them. A doubt at one of them: It isn't known whether the film goes back to what it was once the gas is taken away."}, "a typical energy of reaction": {"r²SCAN+rVV10": -0.08, "r²SCAN": 0.33, "rev-vdW-DF2": 0.07, "PBE0-D3(BJ)": 0.08, "note": "It's over 3 bonds. M and X stay bonded at 1 of them. A doubt at one of them: It isn't known whether the film goes back to what it was once the gas is taken away."}}, "methods_agree_on": {"the sign of the lowest energy of reaction": true, "the sign of a typical energy of reaction": false, "the order of the bonds' tops": false, "the order of their energies of reaction": false}, "bonds": [{"cell": 1, "atoms_M_and_X": [33, 72], "chosen_for": "low products", "outcome": "The path has one saddle.", "over_the_free_gas_and_the_bare_film_eV": {"before the top": {"r²SCAN+rVV10": -0.75, "r²SCAN": -0.35, "rev-vdW-DF2": -0.58, "PBE0-D3(BJ)": -0.67}, "top": {"r²SCAN+rVV10": 0.78, "r²SCAN": 1.18, "rev-vdW-DF2": 0.85, "PBE0-D3(BJ)": 0.87}, "products": {"r²SCAN+rVV10": -0.95, "r²SCAN": -0.55, "rev-vdW-DF2": -0.77, "PBE0-D3(BJ)": -0.9}}, "barrier_eV": {"r²SCAN+rVV10": 1.53, "r²SCAN": 1.53, "rev-vdW-DF2": 1.43, "PBE0-D3(BJ)": 1.54}, "r²SCAN+rVV10": {"zero-point_energies_to_add_eV": {"before the top": 0.09, "top": -0.04, "products": 0.07}, "top's_imaginary_wavenumber_with_the_rest_of_the_film_held_per_cm": 1359, "bare_film": {"M's_neighbours_Å": "O 1.35, O 1.37, O 1.37", "X's_neighbours_Å": "B 1.35, Si 1.61", "angles_at_X_from_M_degrees": [155], "distances_Å": {"M–X": 1.35}, "Bader_charges": {"M": 2.43, "X": -1.63}, "gap_at_Γ_eV": {"r²SCAN+rVV10": 5.78, "PBE0-D3(BJ)": 7.81}}, "before the top": {"distances_Å": {"M–X": 1.43, "M–Y": 1.57, "Y–H": 1.05, "X–H": 2.51}, "Bader_charges": {"M": 2.46, "X": -1.63, "Y": -1.32, "H": 0.69}, "Y's_neighbours_Å": "H 1.05, C 1.44, B 1.57", "gap_at_Γ_eV": {"r²SCAN+rVV10": 5.79, "PBE0-D3(BJ)": 7.84}}, "top": {"distances_Å": {"M–X": 1.59, "M–Y": 1.49, "Y–H": 1.35, "X–H": 1.22}, "Bader_charges": {"M": 2.44, "X": -1.53, "Y": -1.34, "H": 0.66}, "gap_at_Γ_eV": {"r²SCAN+rVV10": 5.4, "PBE0-D3(BJ)": 7.4}}, "products": {"distances_Å": {"M–X": 3.41, "M–Y": 1.34, "Y–H": 3.49, "X–H": 0.99}, "Bader_charges": {"M": 2.42, "X": -1.51, "Y": -1.38, "H": 0.7}, "Y's_neighbours_Å": "B 1.34, C 1.43", "other_bonds_changed": {"made": {"B–O": 1}}, "gap_at_Γ_eV": {"r²SCAN+rVV10": 5.75, "PBE0-D3(BJ)": 7.75}}, "atoms_about_M_at_the_top_Å": "B(M) 0.00 0.00 0.00; O 0.39 -0.59 1.22; O 0.31 -0.76 -1.15; O(Y) -1.40 0.51 0.02; O(X) 0.54 1.48 -0.17; H(H) -0.65 1.63 -0.01; C -2.39 0.23 1.01; Si 0.20 -2.13 1.60; Si -0.29 -0.52 -2.61; H -1.94 0.10 2.00; Si 1.39 2.43 -1.22; O -1.08 0.88 -2.73; H -2.93 -0.67 0.73; H -3.08 1.07 1.02; O -1.71 3.01 0.61; O 1.62 1.83 -2.71; O 0.50 3.74 -1.32; O -3.57 0.70 -1.71; O 2.83 2.82 -0.58; P -1.35 3.44 1.95", "rates": {"25 °C": {"log10_prefactor_per_s": 14.9, "log10_rate_once_there_per_s": -11.0, "log10_rate_at_1_bar_per_s": -11.1, "its_range_over_the_methods": [-16.2, -10.7], "free_energy_of_reaction_eV": -0.34}, "400 °C": {"log10_prefactor_per_s": 13.9, "log10_rate_once_there_per_s": 2.5, "log10_rate_at_1_bar_per_s": -2.6, "its_range_over_the_methods": [-5.6, -2.6], "free_energy_of_reaction_eV": 0.35}, "900 °C": {"log10_prefactor_per_s": 13.7, "log10_rate_once_there_per_s": 7.1, "log10_rate_at_1_bar_per_s": 0.0, "its_range_over_the_methods": [-1.7, 0.0], "free_energy_of_reaction_eV": 1.23}}}, "doubts": ["Some of these results are doubtful; see the notes after them."], "notes_on_the_results": {"doubts": ["The path's stretches weren't all joined by saddles' own descents, so it may have a further hump."]}}, {"cell": 2, "atoms_M_and_X": [29, 103], "chosen_for": "being typical", "outcome": "The path has one saddle. The barrier counts from another minimum of the molecule's, which lies 0.06 eV under the path's start. That minimum was found close by in another search, which may not be among these runs. The molecule rests on another atom than M, and the barrier includes its move from there, where it may split more easily.", "over_the_free_gas_and_the_bare_film_eV": {"before the top": {"r²SCAN+rVV10": -0.68, "r²SCAN": -0.31, "rev-vdW-DF2": -0.6, "PBE0-D3(BJ)": -0.59}, "top": {"r²SCAN+rVV10": 1.23, "r²SCAN": 1.64, "rev-vdW-DF2": 1.21, "PBE0-D3(BJ)": 1.41}, "products": {"r²SCAN+rVV10": -0.07, "r²SCAN": 0.34, "rev-vdW-DF2": 0.1, "PBE0-D3(BJ)": 0.11}}, "barrier_eV": {"r²SCAN+rVV10": 1.91, "r²SCAN": 1.94, "rev-vdW-DF2": 1.81, "PBE0-D3(BJ)": 2.0}, "r²SCAN+rVV10": {"zero-point_energies_to_add_eV": {"before the top": 0.1, "top": -0.03, "products": 0.06}, "top's_imaginary_wavenumber_with_the_rest_of_the_film_held_per_cm": 939, "bare_film": {"M's_neighbours_Å": "O 1.36, O 1.36, O 1.38", "X's_neighbours_Å": "B 1.36, Si 1.64", "angles_at_X_from_M_degrees": [124], "distances_Å": {"M–X": 1.36}, "Bader_charges": {"M": 2.43, "X": -1.62}, "gap_at_Γ_eV": {"r²SCAN+rVV10": 5.71, "PBE0-D3(BJ)": 7.73}}, "before the top": {"distances_Å": {"M–X": 1.37, "M–Y": 4.98, "Y–H": 0.97, "X–H": 5.69}, "Bader_charges": {"M": 2.43, "X": -1.62, "Y": -1.24, "H": 0.66}, "Y's_neighbours_Å": "H 0.97, C 1.45, B 1.69", "other_bonds_changed": {"made": {"B–O(Y)": 1}}, "gap_at_Γ_eV": {"r²SCAN+rVV10": 5.71, "PBE0-D3(BJ)": 7.74}}, "top": {"distances_Å": {"M–X": 1.64, "M–Y": 1.56, "Y–H": 1.29, "X–H": 1.15}, "Bader_charges": {"M": 2.43, "X": -1.5, "Y": -1.33, "H": 0.63}, "gap_at_Γ_eV": {"r²SCAN+rVV10": 5.71, "PBE0-D3(BJ)": 7.74}}, "products": {"distances_Å": {"M–X": 2.25, "M–Y": 1.36, "Y–H": 3.35, "X–H": 0.97}, "Bader_charges": {"M": 2.42, "X": -1.45, "Y": -1.4, "H": 0.66}, "Y's_neighbours_Å": "B 1.36, C 1.42", "gap_at_Γ_eV": {"r²SCAN+rVV10": 5.71, "PBE0-D3(BJ)": 7.74}}, "atoms_about_M_at_the_top_Å": "B(M) 0.00 0.00 0.00; O 0.81 0.08 -1.13; O -0.74 1.17 0.33; O(Y) -0.68 -1.39 0.19; O(X) 0.81 -0.40 1.37; H(H) 0.32 -1.37 1.00; Si -0.42 2.72 0.00; Si 0.89 -0.61 -2.58; C -1.04 -2.54 -0.57; Si 0.03 -0.16 2.82; H -0.21 -2.88 -1.18; O -1.59 -0.35 2.72; H -1.92 -2.34 -1.19; O -3.25 -1.06 0.71; O 0.30 1.34 3.28; H -1.28 -3.33 0.14; O 0.71 -1.24 3.80", "rates": {"25 °C": {"log10_prefactor_per_s": 14.3, "log10_rate_once_there_per_s": -17.9, "log10_rate_at_1_bar_per_s": -18.0, "its_range_over_the_methods": [-24.0, -16.8], "free_energy_of_reaction_eV": 0.54}, "400 °C": {"log10_prefactor_per_s": 13.2, "log10_rate_once_there_per_s": -1.1, "log10_rate_at_1_bar_per_s": -5.7, "its_range_over_the_methods": [-8.7, -5.5], "free_energy_of_reaction_eV": 1.23}, "900 °C": {"log10_prefactor_per_s": 12.9, "log10_rate_once_there_per_s": 4.7, "log10_rate_at_1_bar_per_s": -1.6, "its_range_over_the_methods": [-3.3, -1.5], "free_energy_of_reaction_eV": 2.08}}}}, {"cell": 2, "atoms_M_and_X": [30, 66], "chosen_for": "being typical", "outcome": "The path has one saddle. The products' lowest form is 0.75 eV under the path's own end. M and X stay bonded in the products.", "over_the_free_gas_and_the_bare_film_eV": {"before the top": {"r²SCAN+rVV10": -0.09, "r²SCAN": 0.32, "rev-vdW-DF2": 0.12, "PBE0-D3(BJ)": 0.0}, "top": {"r²SCAN+rVV10": 1.15, "r²SCAN": 1.57, "rev-vdW-DF2": 1.33, "PBE0-D3(BJ)": 1.28}, "products": {"r²SCAN+rVV10": -0.03, "r²SCAN": 0.37, "rev-vdW-DF2": 0.16, "PBE0-D3(BJ)": 0.05}}, "barrier_eV": {"r²SCAN+rVV10": 1.25, "r²SCAN": 1.25, "rev-vdW-DF2": 1.21, "PBE0-D3(BJ)": 1.28}, "r²SCAN+rVV10": {"zero-point_energies_to_add_eV": {"before the top": 0.14, "top": 0.01, "products": 0.08}, "top's_imaginary_wavenumber_with_the_rest_of_the_film_held_per_cm": 944, "bare_film": {"M's_neighbours_Å": "O 1.35, O 1.35, O 1.37", "X's_neighbours_Å": "B 1.35, Si 1.61", "angles_at_X_from_M_degrees": [149], "distances_Å": {"M–X": 1.35}, "Bader_charges": {"M": 2.44, "X": -1.63}, "gap_at_Γ_eV": {"r²SCAN+rVV10": 5.71, "PBE0-D3(BJ)": 7.73}}, "before the top": {"distances_Å": {"M–X": 1.41, "M–Y": 1.67, "Y–H": 0.98, "X–H": 2.71}, "Bader_charges": {"M": 2.46, "X": -1.64, "Y": -1.27, "H": 0.67}, "Y's_neighbours_Å": "H 0.98, C 1.44, B 1.67", "gap_at_Γ_eV": {"r²SCAN+rVV10": 5.74, "PBE0-D3(BJ)": 7.75}}, "top": {"distances_Å": {"M–X": 1.64, "M–Y": 1.53, "Y–H": 1.3, "X–H": 1.15}, "Bader_charges": {"M": 2.44, "X": -1.53, "Y": -1.31, "H": 0.63}, "gap_at_Γ_eV": {"r²SCAN+rVV10": 5.77, "PBE0-D3(BJ)": 7.78}}, "products": {"distances_Å": {"M–X": 1.64, "M–Y": 1.42, "Y–H": 3.29, "X–H": 1.01}, "Bader_charges": {"M": 2.45, "X": -1.53, "Y": -1.38, "H": 0.72}, "Y's_neighbours_Å": "B 1.42, C 1.42", "gap_at_Γ_eV": {"r²SCAN+rVV10": 5.31, "PBE0-D3(BJ)": 7.3}}, "atoms_about_M_at_the_top_Å": "B(M) 0.00 0.00 0.00; O -1.26 -0.10 -0.55; O 0.13 -0.15 1.37; O(Y) 0.98 -0.80 -0.86; O(X) 0.76 1.35 -0.53; H(H) 1.18 0.45 -1.11; H 2.25 -0.79 0.77; C 2.20 -1.23 -0.22; Si -0.37 -1.44 2.18; Si -2.54 0.73 -0.95; H 2.21 -2.31 -0.19; Si 0.97 2.88 -1.08; H 3.05 -0.87 -0.79; O -0.08 3.18 -2.28; O 1.29 -1.03 -3.56; O 0.77 3.96 0.09; O 2.46 2.89 -1.70; O 3.16 0.59 -2.82; Si 3.67 1.83 -1.93", "rates": {"25 °C": {"log10_prefactor_per_s": 15.1, "log10_rate_once_there_per_s": -6.1, "log10_rate_at_1_bar_per_s": -16.6, "its_range_over_the_methods": [-23.7, -16.6], "free_energy_of_reaction_eV": 0.61}, "400 °C": {"log10_prefactor_per_s": 14.0, "log10_rate_once_there_per_s": 4.6, "log10_rate_at_1_bar_per_s": -5.8, "its_range_over_the_methods": [-8.9, -5.8], "free_energy_of_reaction_eV": 1.36}, "900 °C": {"log10_prefactor_per_s": 13.7, "log10_rate_once_there_per_s": 8.3, "log10_rate_at_1_bar_per_s": -1.9, "its_range_over_the_methods": [-3.7, -1.9], "free_energy_of_reaction_eV": 2.32}}}, "doubts": ["It isn't known whether the film goes back to what it was once the gas is taken away."]}, {"cell": 2, "atoms_M_and_X": [34, 47], "chosen_for": "a low top", "outcome": "The path has one saddle.", "over_the_free_gas_and_the_bare_film_eV": {"before the top": {"r²SCAN+rVV10": -0.68, "r²SCAN": -0.31, "rev-vdW-DF2": -0.6, "PBE0-D3(BJ)": -0.59}, "top": {"r²SCAN+rVV10": 0.49, "r²SCAN": 0.85, "rev-vdW-DF2": 0.54, "PBE0-D3(BJ)": 0.56}, "products": {"r²SCAN+rVV10": -0.25, "r²SCAN": 0.11, "rev-vdW-DF2": -0.1, "PBE0-D3(BJ)": -0.17}}, "barrier_eV": {"r²SCAN+rVV10": 1.17, "r²SCAN": 1.16, "rev-vdW-DF2": 1.14, "PBE0-D3(BJ)": 1.15}, "r²SCAN+rVV10": {"zero-point_energies_to_add_eV": {"before the top": 0.08, "top": -0.05, "products": 0.06}, "top's_imaginary_wavenumber_with_the_rest_of_the_film_held_per_cm": 1130, "bare_film": {"M's_neighbours_Å": "O 1.37, O 1.37, O 1.38", "X's_neighbours_Å": "B 1.37, Si 1.65", "angles_at_X_from_M_degrees": [125], "distances_Å": {"M–X": 1.37}, "Bader_charges": {"M": 2.41, "X": -1.62}, "gap_at_Γ_eV": {"r²SCAN+rVV10": 5.71, "PBE0-D3(BJ)": 7.73}}, "before the top": {"distances_Å": {"M–X": 1.43, "M–Y": 1.69, "Y–H": 0.97, "X–H": 2.37}, "Bader_charges": {"M": 2.43, "X": -1.63, "Y": -1.24, "H": 0.66}, "Y's_neighbours_Å": "H 0.97, C 1.45, B 1.69", "gap_at_Γ_eV": {"r²SCAN+rVV10": 5.71, "PBE0-D3(BJ)": 7.74}}, "top": {"distances_Å": {"M–X": 1.61, "M–Y": 1.51, "Y–H": 1.29, "X–H": 1.18}, "Bader_charges": {"M": 2.42, "X": -1.52, "Y": -1.32, "H": 0.63}, "gap_at_Γ_eV": {"r²SCAN+rVV10": 5.77, "PBE0-D3(BJ)": 7.8}}, "products": {"distances_Å": {"M–X": 2.2, "M–Y": 1.36, "Y–H": 3.17, "X–H": 0.97}, "Bader_charges": {"M": 2.42, "X": -1.46, "Y": -1.39, "H": 0.65}, "Y's_neighbours_Å": "B 1.36, C 1.43", "gap_at_Γ_eV": {"r²SCAN+rVV10": 5.46, "PBE0-D3(BJ)": 7.47}}, "atoms_about_M_at_the_top_Å": "B(M) 0.00 0.00 0.00; O 0.49 1.23 0.49; O -1.19 0.12 -0.75; O(Y) -0.06 -1.14 0.98; O(X) 1.13 -0.83 -0.79; H(H) 0.64 -1.57 -0.01; Si -2.13 1.40 -0.46; C -1.26 -1.65 1.59; H -2.13 -1.45 0.96; Si 1.95 1.88 0.55; Si 2.74 -0.78 -0.30; O -2.21 1.65 1.12; O 3.01 0.66 0.38; H -1.38 -1.16 2.57; H -1.13 -2.72 1.73; O -1.57 -2.71 -1.49; O 2.82 -1.99 0.73; O 3.71 -1.07 -1.53; O 0.41 -4.16 -0.63", "rates": {"25 °C": {"log10_prefactor_per_s": 14.6, "log10_rate_once_there_per_s": -5.1, "log10_rate_at_1_bar_per_s": -5.1, "its_range_over_the_methods": [-10.0, -5.0], "free_energy_of_reaction_eV": 0.34}, "400 °C": {"log10_prefactor_per_s": 13.5, "log10_rate_once_there_per_s": 4.8, "log10_rate_at_1_bar_per_s": 0.4, "its_range_over_the_methods": [-2.3, 0.4], "free_energy_of_reaction_eV": 0.98}, "900 °C": {"log10_prefactor_per_s": 13.2, "log10_rate_once_there_per_s": 8.2, "log10_rate_at_1_bar_per_s": 2.2, "its_range_over_the_methods": [0.6, 2.2], "free_energy_of_reaction_eV": 1.8}}}}, {"cell": 2, "atoms_M_and_X": [34, 61], "chosen_for": "a low top", "outcome": "The path has one saddle. The products' lowest form is 0.21 eV under the path's own end.", "over_the_free_gas_and_the_bare_film_eV": {"before the top": {"r²SCAN+rVV10": -0.68, "r²SCAN": -0.32, "rev-vdW-DF2": -0.6, "PBE0-D3(BJ)": -0.58}, "top": {"r²SCAN+rVV10": 0.3, "r²SCAN": 0.67, "rev-vdW-DF2": 0.31, "PBE0-D3(BJ)": 0.4}, "products": {"r²SCAN+rVV10": -0.69, "r²SCAN": -0.32, "rev-vdW-DF2": -0.58, "PBE0-D3(BJ)": -0.57}}, "barrier_eV": {"r²SCAN+rVV10": 0.98, "r²SCAN": 0.98, "rev-vdW-DF2": 0.91, "PBE0-D3(BJ)": 0.99}, "r²SCAN+rVV10": {"zero-point_energies_to_add_eV": {"before the top": 0.07, "top": -0.06, "products": 0.05}, "top's_imaginary_wavenumber_with_the_rest_of_the_film_held_per_cm": 1082, "bare_film": {"M's_neighbours_Å": "O 1.37, O 1.37, O 1.38", "X's_neighbours_Å": "B 1.38, Si 1.63", "angles_at_X_from_M_degrees": [127], "distances_Å": {"M–X": 1.38}, "Bader_charges": {"M": 2.41, "X": -1.63}, "gap_at_Γ_eV": {"r²SCAN+rVV10": 5.71, "PBE0-D3(BJ)": 7.73}}, "before the top": {"distances_Å": {"M–X": 1.42, "M–Y": 1.87, "Y–H": 0.97, "X–H": 2.38}, "Bader_charges": {"M": 2.42, "X": -1.64, "Y": -1.19, "H": 0.63}, "Y's_neighbours_Å": "H 0.97, C 1.45", "gap_at_Γ_eV": {"r²SCAN+rVV10": 5.69, "PBE0-D3(BJ)": 7.72}}, "top": {"distances_Å": {"M–X": 1.7, "M–Y": 1.52, "Y–H": 1.25, "X–H": 1.19}, "Bader_charges": {"M": 2.42, "X": -1.52, "Y": -1.33, "H": 0.64}, "gap_at_Γ_eV": {"r²SCAN+rVV10": 5.72, "PBE0-D3(BJ)": 7.76}}, "products": {"distances_Å": {"M–X": 2.75, "M–Y": 1.35, "Y–H": 3.98, "X–H": 0.97}, "Bader_charges": {"M": 2.42, "X": -1.48, "Y": -1.4, "H": 0.66}, "Y's_neighbours_Å": "B 1.35, C 1.42", "gap_at_Γ_eV": {"r²SCAN+rVV10": 5.75, "PBE0-D3(BJ)": 7.76}}, "atoms_about_M_at_the_top_Å": "B(M) 0.00 0.00 0.00; O 1.07 -0.47 -0.76; O -1.23 0.21 -0.62; O(Y) -0.10 -0.57 1.41; O(X) 0.43 1.45 0.78; H(H) 0.11 0.65 1.61; C -1.19 -1.39 1.87; Si -2.18 1.47 -0.29; Si 2.58 -0.65 -0.15; H -2.14 -1.06 1.44; Si 1.97 2.03 0.77; H -0.99 -2.42 1.60; O 2.94 0.74 0.63; O -2.28 1.70 1.30; H -1.22 -1.29 2.96; O 2.25 2.98 -0.50; O 2.13 2.86 2.15", "rates": {"25 °C": {"log10_prefactor_per_s": 14.4, "log10_rate_once_there_per_s": -2.1, "log10_rate_at_1_bar_per_s": -2.2, "its_range_over_the_methods": [-6.7, -1.2], "free_energy_of_reaction_eV": -0.13}, "400 °C": {"log10_prefactor_per_s": 13.3, "log10_rate_once_there_per_s": 5.9, "log10_rate_at_1_bar_per_s": 1.9, "its_range_over_the_methods": [-0.8, 1.9], "free_energy_of_reaction_eV": 0.49}, "900 °C": {"log10_prefactor_per_s": 12.9, "log10_rate_once_there_per_s": 8.7, "log10_rate_at_1_bar_per_s": 3.0, "its_range_over_the_methods": [1.5, 3.0], "free_energy_of_reaction_eV": 1.27}}}}, {"cell": 3, "atoms_M_and_X": [33, 48], "chosen_for": "being typical", "outcome": "The path has one saddle. The barrier counts from another minimum of the molecule's, which lies 0.65 eV under the path's start. The molecule rests on another atom than M, and the barrier includes its move from there, where it may split more easily.", "over_the_free_gas_and_the_bare_film_eV": {"before the top": {"r²SCAN+rVV10": -0.51, "r²SCAN": -0.12, "rev-vdW-DF2": -0.32, "PBE0-D3(BJ)": -0.43}, "top": {"r²SCAN+rVV10": 1.2, "r²SCAN": 1.61, "rev-vdW-DF2": 1.32, "PBE0-D3(BJ)": 1.28}, "products": {"r²SCAN+rVV10": -0.15, "r²SCAN": 0.27, "rev-vdW-DF2": -0.06, "PBE0-D3(BJ)": 0.07}}, "barrier_eV": {"r²SCAN+rVV10": 1.71, "r²SCAN": 1.73, "rev-vdW-DF2": 1.65, "PBE0-D3(BJ)": 1.71}, "r²SCAN+rVV10": {"zero-point_energies_to_add_eV": {"before the top": 0.12, "top": -0.03, "products": 0.1}, "top's_imaginary_wavenumber_with_the_rest_of_the_film_held_per_cm": 1155, "bare_film": {"M's_neighbours_Å": "O 1.34, O 1.36, O 1.43", "X's_neighbours_Å": "B 1.36, Si 1.63", "angles_at_X_from_M_degrees": [139], "distances_Å": {"M–X": 1.36}, "Bader_charges": {"M": 2.43, "X": -1.63}, "gap_at_Γ_eV": {"r²SCAN+rVV10": 5.61, "PBE0-D3(BJ)": 7.63}}, "before the top": {"distances_Å": {"M–X": 1.35, "M–Y": 4.68, "Y–H": 0.98, "X–H": 5.37}, "Bader_charges": {"M": 2.43, "X": -1.62, "Y": -1.27, "H": 0.67}, "Y's_neighbours_Å": "H 0.98, C 1.45, B 1.68", "other_bonds_changed": {"made": {"B–O(Y)": 1}}, "gap_at_Γ_eV": {"r²SCAN+rVV10": 5.75, "PBE0-D3(BJ)": 7.78}}, "top": {"distances_Å": {"M–X": 1.61, "M–Y": 1.51, "Y–H": 1.27, "X–H": 1.19}, "Bader_charges": {"M": 2.44, "X": -1.53, "Y": -1.33, "H": 0.65}, "gap_at_Γ_eV": {"r²SCAN+rVV10": 5.29, "PBE0-D3(BJ)": 7.32}}, "products": {"distances_Å": {"M–X": 3.53, "M–Y": 1.35, "Y–H": 4.62, "X–H": 0.98}, "Bader_charges": {"M": 2.42, "X": -1.49, "Y": -1.38, "H": 0.68}, "Y's_neighbours_Å": "B 1.35, C 1.43", "gap_at_Γ_eV": {"r²SCAN+rVV10": 5.65, "PBE0-D3(BJ)": 7.68}}, "atoms_about_M_at_the_top_Å": "B(M) 0.00 0.00 0.00; O 0.53 0.12 1.27; O -0.21 -1.33 -0.50; O(Y) -1.12 0.98 -0.29; O(X) 0.85 0.77 -1.13; H(H) -0.23 1.27 -1.16; B 1.28 -0.62 2.11; C -2.54 0.83 -0.30; P -1.25 -2.01 -1.39; H -2.83 0.18 0.52; Si 1.70 0.34 -2.47; O 0.53 2.97 0.82; H -2.89 0.42 -1.25; O 1.42 -1.19 -2.91; H -2.97 1.83 -0.15; Si -0.85 3.79 0.62; O 3.25 0.57 -2.18; O -1.51 3.61 -0.85; O 1.21 1.29 -3.67; O -0.64 2.63 -3.09; B 0.10 1.99 -4.05", "rates": {"25 °C": {"log10_prefactor_per_s": 14.9, "log10_rate_once_there_per_s": -13.9, "log10_rate_at_1_bar_per_s": -16.5, "its_range_over_the_methods": [-23.5, -16.5], "free_energy_of_reaction_eV": 0.51}, "400 °C": {"log10_prefactor_per_s": 13.6, "log10_rate_once_there_per_s": 0.9, "log10_rate_at_1_bar_per_s": -5.5, "its_range_over_the_methods": [-8.6, -5.5], "free_energy_of_reaction_eV": 1.23}, "900 °C": {"log10_prefactor_per_s": 13.3, "log10_rate_once_there_per_s": 5.9, "log10_rate_at_1_bar_per_s": -1.5, "its_range_over_the_methods": [-3.3, -1.5], "free_energy_of_reaction_eV": 2.15}}}}], "run_times": ["r²SCAN+rVV10 relaxation of the film alone, in VASP, 3 runs (113 atoms): 338 to 734 s each on 16 vCPUs (AMD EPYC, Intel Xeon).", "a search for the reaction's paths with the learned potential PET-MAD and D3(BJ), 3 runs (119 atoms): 2,007 to 2,255 s each on 8 vCPUs (Intel Xeon).", "r²SCAN+rVV10 search for the saddle and its two sides, in VASP, with the learned potential PET-MAD choosing the steps, 6 runs (119 atoms): 1,400 to 2,792 s each on 16 vCPUs (AMD EPYC, Intel Xeon).", "r²SCAN+rVV10 relaxation of the products, in VASP, with the learned potential PET-MAD choosing the steps, 6 runs (119 atoms): 216 to 1,578 s each on 16 vCPUs (AMD EPYC).", "single points in r²SCAN+rVV10, then rev-vdW-DF2, then r²SCAN, then PBE0-D3(BJ), in VASP, 21 runs (6 to 119 atoms): 226 to 2,033 s each on 16 vCPUs (AMD EPYC, Intel Xeon).", "r²SCAN+rVV10 vibrations of the reacting atoms, by finite differences, in VASP, 24 runs (113 to 119 atoms): 557 to 4,639 s each on 16 vCPUs (AMD EPYC, Intel Xeon).", "r²SCAN+rVV10 single points with no spin, opposed spins and as a triplet, in VASP, 12 runs (119 atoms): 769 to 4,423 s each on 16 vCPUs (AMD EPYC, Intel Xeon).", "r²SCAN+rVV10 relaxation of the film once the gas is taken out, in VASP, with the learned potential PET-MAD choosing the steps, 6 runs (113 atoms): 251 to 2,613 s each on 16 vCPUs (AMD EPYC, Intel Xeon).", "r²SCAN+rVV10 relaxation and vibrations of the free gas, in VASP (6 atoms): 964 s on 16 vCPUs (AMD EPYC)."]}